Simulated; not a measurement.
{"formula": "Hf2Ti3In3", "space_group": "Immm", "property": "orbital make-up of the electronic states", "method": {"name": "r²SCAN, with Löwdin's projections of the states", "program": "our DFT code", "known_error": "In our tests on 61 crystals, our DFT code and VASP agreed within 0.05 eV on a centre and 1 point on a share nine times in ten, but another choice of orbitals often changes a share by 10 to 60% of itself, and typically moves a centre by 0.1 eV, or by 0.3 for an early metal's d and 0.7 for a metal's p."}, "notes": ["Our DFT code projects the states on free atoms' orbitals, made orthogonal by Löwdin's method, and our own script averages over energy, so counts and shares are approximate.", "A shell's centre is the mean energy of the middle 80% of its filled states, over all its element's atoms, and its marks are the means around their 10% and 90% points. Its count includes its share of the bonds, so a formally empty shell has one too.", "Energies are from the Fermi level, and states are counted down to −17 eV. A shell may have gaps between its marks, so its centre is a mean and needn't be a level. Weight in a distant band can pull a mark far out, and the centre too.", "Densities of states are of both spins, and are converged to about 5%, except beside narrow peaks and in dips. Those at the Fermi level are averaged over about 0.1 eV, so beside a steep edge they take in its tail.", "The rest of the states lies in shells that aren't named, such as most elements' outer s, or in no orbital, as between the atoms. Most metals' empty p shells aren't projected on, so their neighbours' counts and shares take in part of that weight.", "These states are calculated without spin–orbit coupling, which would split Hf 5d and In 5p.", "The remaining notes are on the crystal's structure and ground state.", "r²SCAN can give a metal moments that are too large, or that the real one lacks, and can choose the wrong order."], "values": {"filled_shells": {"Hf 5d": {"electrons_per_atom": 3.1, "centre_eV": -1.6, "lower_mark_eV": -4.2, "upper_mark_eV": -0.4}, "Ti 3d": {"electrons_per_atom": 2.8, "centre_eV": -1.47, "lower_mark_eV": -3.7, "upper_mark_eV": -0.4}, "In 5s": {"electrons_per_atom": 1.1, "centre_eV": -6.32, "lower_mark_eV": -8.5, "upper_mark_eV": -2.9}, "In 5p": {"electrons_per_atom": 2.5, "centre_eV": -2.91, "lower_mark_eV": -6.4, "upper_mark_eV": -0.9}}, "states_at_the_fermi_level_per_eV_per_atom": 0.51, "mean_states_per_eV_per_atom_in_ranges_from_the_fermi_level": {"−1.5 to 0 eV": 0.85, "−0.3 to 0 eV": 0.61, "0 to 0.3 eV": 0.67, "0 to 1.5 eV": 0.99}, "shares_at_the_fermi_level_percent": {"Ti 3d": 51, "Hf 5d": 33, "In 5p": 10, "In 5s": 1, "the rest": 5}, "states_at_the_fermi_level_per_eV_per_atom_of_its_element": {"Hf 5d": 0.66, "Ti 3d": 0.69, "In 5s": 0.013, "In 5p": 0.13}}, "structure": {"cell": {"a": 4.301, "b": 4.225, "c": 17.641}, "sites": [["Hf", "4i", 0, 0, 0.2459], ["Ti", "2a", 0, 0, 0], ["Ti", "4j", 0.5, 0, 0.3803], ["In", "2c", 0.5, 0.5, 0], ["In", "4j", 0.5, 0, 0.1243]], "relaxed_in": "r²SCAN", "starting_structure": "a calculated one from the Alexandria database"}, "ground_state": {"method": "r²SCAN", "program": "our DFT code", "energy_above_hull_meV_per_atom": 13, "magnetic_order": "antiferromagnetic"}, "notes_on_the_results": {"notes": ["Within 1.5 eV of the Fermi level the density of states, per eV and atom and averaged over about 0.1 eV, is highest (1.31) at +0.60 eV. Within 1.5 eV of the Fermi level it is lowest (0.50) at −0.05 eV."]}, "run_times": {"this_property": ["Our DFT code, r²SCAN single point with density of states (16 atoms, 405 k-points, 2,048-point k-mesh for the density of states, spin-polarised): 2.8 min on 16 vCPUs (AMD EPYC)."]}}